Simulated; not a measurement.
{"property": "capture of carriers at a defect's level", "host": "bixbyite In₂O₃", "formula": "In2O3", "space_group": "Ia-3", "defect": "Si on a site of In next to a vacancy of In", "symbol": "Si_In–v_In", "level": "(+2/+1)", "lies_on": "site 2 of In's 2 kinds (6 O at a mean 2.19 Å in the crystal) and site 2 of In's 2 kinds (6 O at a mean 2.19 Å in the crystal)", "series": ["Capture at the levels of Si_In–v_In in bixbyite In₂O₃", "Capture at the (+2/+1) level of Si_In in bixbyite In₂O₃, alone and with a neighbouring defect", "Capture at the (+2/+1) level of v_In in bixbyite In₂O₃, alone and with a neighbouring defect"], "method": "Every value is calculated by DFT, and not measured, in our plane-wave PAW DFT code. Each is under its method's name: the screened hybrid HSE06; DD-r²SCAN, which is r²SCAN with a share of 1/ε∞ = 0.232 of unscreened exact exchange; the middle-range hybrid HISS; or plain r²SCAN, whose gap is too narrow. The cell has 160 sites, on r²SCAN's lattice, with one mean-value k-point and smooth cutoffs centred on 510 eV (HSE06 and HISS) and 540 eV (DD-r²SCAN and r²SCAN). Each charge's start came from a search of many sites, shapes and spins in r²SCAN and HSE06, on an earlier build. HSE06 relaxed those starts. To find two states that a downhill path joins, one charge's structure is then given the other charge and relaxed. Each method relaxed both states at those spins, and followed each along the line through the minima, with closed shells kept unpolarised. Lower electronic states were searched for at both minima's structures, and not at the other points. The points take a looser SCF tolerance than the default, which moved a test's energy by under 0.2 meV. Where the carrier leaves its orbital on the defect, the difference of the two curves is extended as a straight line. Levels have Kumagai and Oba's correction (Phys. Rev. B 89, 195205), and count from that method's own band edges. The ions beyond the cell are added, as a second vibration that a point charge displaces, to the relaxation energies, Huang–Rhys factors, light, barriers and cross-sections. Cross-sections follow Alkauskas, Yan and Van de Walle (Phys. Rev. B 90, 075202), on each method's anharmonic curves. All take HSE06's electron–phonon coupling with the bands within 26 meV of the edge, uncorrected for the cell's charge, and a point charge's Sommerfeld factor at HSE06's harmonic mean mass. That analysis is by our own code. There is no spin–orbit coupling, dispersion term, vibrational entropy or narrowing of the gap by vibrations.", "lab_check": {"result": "This kind missed most of the marks that were set before it was compared with measurements. Only its levels passed. The figures are HSE06's, mostly for Si, Ge and GaN, and no gate oxide or silicon nitride was checked.", "levels": "Passed in HSE06 and DD-r²SCAN, and missed in the other two. 55 of 57 were found, and missed by 0.13 eV on average (10% of the gap), and by up to 0.67. DD-r²SCAN's missed by 0.13, HISS's by 0.18 and r²SCAN's by 0.28. Differences within a host missed by 0.14 eV, which is 90% of their mean size, though those over 0.2 eV had the right sign in 93% of pairs. The only three in oxides (Ga₂O₃ and ZnO) were all about 0.4 eV too shallow (34 to 71% of their depth). HSE06's gaps of GaN and AlN are 8% too narrow, and the other hybrids' 5 to 16% too wide. Oxides' gaps may be further off.", "relaxation_energies": "Missed. 20 were too large by 0.17 eV on average (53% of the measured mean), as an offset and not a factor, and the other hybrids' were larger still. In GaN about 0.07 eV of that comes from how the measured ones are defined. Changes within a host were good to 28%, and those over 0.1 eV had the right sign in 96% of pairs. Ten phonon energies were 37% too low, largely as they leave out the ions beyond the cell.", "light": "Missed. All 16 energies were too low, by 0.45 eV on average (17%; DD-r²SCAN's missed by 12% and HISS's by 11%) and by up to 1.3 in ZnO, though changes over 0.2 eV within a host all had the right sign. Ten widths in GaN were within 11% on average, but their order was unreliable.", "cross_sections": "Missed badly. 30 of 44 got a value. The 16 that release under three times their relaxation energy were off by a median factor of 10, and by up to 10⁵. The other 14 were off by a median factor of about 6,000, and by up to 10¹⁰ or more, nearly all too low, as were all 7 at attractive centres.", "barriers": "Missed. The cross-sections' own had a value for only 11, which missed by 0.02 eV on average, or as much as their size. Of the 16 classical barriers on the curves, 8 were under 0.1 eV, and the rest were 0.12 to 2.3 eV. So a high barrier or a small cross-section here doesn't show that the real capture is slow."}, "known_error": "A random sample, of 69 levels of 25 defects, was repeated in HSE06 in a cell about twice as large, at one k-point. In gaps over 2 eV the levels moved by 0.3% of the gap on average, the relaxation energies by 1.5% of their mean and the barriers by 5% of theirs. In narrower gaps those were 1.3%, 7% and 27%, the last mostly in a few cases. Cross-sections typically moved under twofold, but at worst by over 10⁵ (in Ge). By the later, fuller set of those repeats, about one in nine distances between the minima, and one in seven Huang–Rhys factors, moved by 10% or more. Searching 26 crossings in all coordinates changed their barriers by about 20% of their mean, and lowered 5 by over 0.1 eV. In a small cell, VASP's HSE06 repeated 172 sums of the two relaxation energies to 0.3% of their mean in the wider gaps, and to 0.5% in the narrower. In one more it ended in another electronic state, and was 55% higher. A barrier that rests on an extended curve is rough. Searching 61 defects again, with three times the random moves, found a lower state at 7 of their 183 stable charges (4%).", "definitions": "Q is the mass-weighted distance along the straight line from the higher charge's minimum (x = 0) to the lower's (x = 1). A charge's relaxation energy is its energy at the other's structure above its own minimum. Its phonon energy is from the cell's curvature along Q about that minimum, and its Huang–Rhys factor counts the phonons in its relaxation. A barrier on the curves is the least classical energy at which the two states meet, with the carrier at its band's edge. Tunnelling or a crossing off the line can make a real activation energy far lower, and a repulsive centre's field adds to it. Marcus's is (released − λ)²/4λ, for the mean relaxation energy λ, where the two are within twofold. A capture is inverted if it releases more than the final charge's relaxation energy. Light's energies are vertical ones, between the level and that band's edge. They're given where they lie in the gap and both charges keep the carrier on the defect, and don't show that it glows. A width is at half height, for a Gaussian. It takes one vibration along the line for all those in the cell, and so is narrower than they would give wherever soft and stiff ones both take part. A cross-section is for direct capture by many phonons alone, into one final structure, and is the coefficient over √(3kT/m), with the density-of-states mass. It leaves out capture through excited or hydrogen-like states, other vibrations, Auger capture and light, so a real one can be far larger. The carrier is taken to be in its band, though many oxides trap holes by themselves. A host's atom between the sites, with an empty site beside it, has sometimes just swung aside by about 1 Å, with its bonds whole. A small v is a vacancy.", "notes_with_values_in_HSE06_unless_they_name_another_method": ["In this host HSE06 traps a hole with no defect, about 0.12 eV from its band's edge. So a defect binds one only by as much as its level is deeper than that.", "Some of these results are doubtful; see the notes after them."], "band_gap_eV": {"HSE06": 2.6, "DD-r²SCAN": 3.52, "HISS": 3.55, "r²SCAN": 1.67}, "level_above_valence_band_eV": {"HSE06": 0.66, "DD-r²SCAN": 1.24, "HISS": 1.13, "r²SCAN": 0.05}, "distance_between_the_minima_u½Å": {"HSE06": 3.17, "DD-r²SCAN": 3.29, "HISS": 3.45, "r²SCAN": 2.15}, "longest_move_of_an_atom_Å": {"HSE06": 0.17, "DD-r²SCAN": 0.18, "HISS": 0.19, "r²SCAN": 0.11}, "part_of_each_relaxation_energy_from_ions_beyond_the_cell_eV": 0.22, "states": [{"charge": 2, "net_spin_μB": 0, "structure_in_HSE06": "One Si lies on a 6-fold site of In, with 4 O at 1.64 to 1.70 Å. A 6-fold site of In is empty, 3.51 Å from the Si. Of the host's other atoms, these have drawn together: O–O from 2.96 to 1.30 Å. Of the host's other atoms, these have drawn apart: In–O from 2.23 to 3.08 Å and In–O from 2.14 to 2.84 Å.", "relaxation_is_a_rough_one_from_an_extended_curve_in": "r²SCAN", "relaxation_energy_eV": {"HSE06": 0.88, "DD-r²SCAN": 1.1, "HISS": 1.24, "r²SCAN": 0.41}, "phonon_energy_meV": {"HSE06": 25, "DD-r²SCAN": 26, "HISS": 26, "r²SCAN": 21}, "Huang_Rhys_factor": {"HSE06": 29.0, "DD-r²SCAN": 37.0, "HISS": 43.0, "r²SCAN": 12.0}}, {"charge": 1, "net_spin_μB": 1, "structure_in_HSE06": "One Si lies 0.30 Å from a 6-fold site of In, with 4 O at 1.64 to 1.70 Å. A 6-fold site of In is empty, 3.51 Å from the Si. Of the host's other atoms, these have drawn together: O–O from 2.96 to 1.30 Å. Of the host's other atoms, these have drawn apart: In–O from 2.23 to 3.08 Å and In–O from 2.14 to 2.85 Å.", "relaxation_energy_eV": {"HSE06": 1.14, "DD-r²SCAN": 1.22, "HISS": 1.32, "r²SCAN": 0.68}, "phonon_energy_meV": {"HSE06": 30, "DD-r²SCAN": 30, "HISS": 30, "r²SCAN": 30}, "Huang_Rhys_factor": {"HSE06": 34.0, "DD-r²SCAN": 37.0, "HISS": 40.0, "r²SCAN": 18.0}}], "electron_capture": {"reaction": "Si_In–v_In(+2) + e⁻ → Si_In–v_In(+1)", "centre": "attractive", "energy_released_eV": {"HSE06": 1.94, "DD-r²SCAN": 2.28, "HISS": 2.42, "r²SCAN": 1.62}, "barrier_rests_on_an_extended_curve_in": "DD-r²SCAN", "Marcus's_barrier_eV": {"HSE06": 0.21, "DD-r²SCAN": 0.27, "HISS": 0.25, "r²SCAN": 0.53}, "emitted_light_eV": {"HSE06": 0.8, "DD-r²SCAN": 1.06, "HISS": 1.1, "r²SCAN": 0.94}, "its_width_at_0_K_eV": {"HSE06": 0.47, "DD-r²SCAN": 0.48, "HISS": 0.49, "r²SCAN": 0.42}, "absorbed_light_that_frees_the_carrier_eV": {"DD-r²SCAN": 3.38}, "doubts_on_the_cross_section": "With the coupling at Si_In–v_In(+1) instead, HSE06 gives 5.5e-17 cm², though that coupling may be another orbital's. An attractive centre often captures much faster through its hydrogen-like states.", "direct_multiphonon_cross_section_at_300_K_cm²": {"HSE06": 8.2e-16, "DD-r²SCAN": 8.2e-17, "HISS": 7.5e-17, "r²SCAN": 7.7e-17}, "its_range_among_the_hybrids_in_decades": 1.0, "in_HSE06": {"coupling_eV_per_u½Å": 0.055, "coupling_taken_at": "Si_In–v_In(+2)", "Sommerfeld_factor_at_300_K": 14.0, "coefficient_at_300_K_cm³_per_s": 2e-08, "cross_section_cm²": {"150 K": 2.9e-16, "450 K": 1.6e-15}, "its_activation_energy_near_300_K_eV": 0.05}}, "hole_capture": {"reaction": "Si_In–v_In(+1) + h⁺ → Si_In–v_In(+2)", "centre": "repulsive", "energy_released_eV": {"HSE06": 0.66, "DD-r²SCAN": 1.24, "HISS": 1.13, "r²SCAN": 0.05}, "barrier_rests_on_an_extended_curve_in": "HSE06 and DD-r²SCAN", "barrier_on_the_curves_eV": {"HSE06": 0.03, "DD-r²SCAN": 0.01, "HISS": 0.0}, "Marcus's_barrier_eV": {"HSE06": 0.03, "DD-r²SCAN": 0.0, "HISS": 0.0, "r²SCAN": 0.11}, "emitted_light_eV": {"DD-r²SCAN": 0.14}, "absorbed_light_that_frees_the_carrier_eV": {"HSE06": 1.81, "DD-r²SCAN": 2.46, "HISS": 2.45, "r²SCAN": 0.72}, "doubts_on_the_cross_section": "A point charge overstates the repulsion of so heavy or weakly screened a carrier.", "direct_multiphonon_cross_section_at_300_K_cm²": {"HSE06": 8.8e-21, "DD-r²SCAN": 2.4e-20, "HISS": 2.2e-20, "r²SCAN": 3.4e-22}, "its_range_among_the_hybrids_in_decades": 0.4, "in_HSE06": {"coupling_eV_per_u½Å": 0.011, "coupling_taken_at": "Si_In–v_In(+2)", "Sommerfeld_factor_at_300_K": 3.1e-06, "coefficient_at_300_K_cm³_per_s": 4.6e-14, "cross_section_cm²": {"150 K": 1.7e-22, "450 K": 5.5e-20}, "its_activation_energy_near_300_K_eV": 0.13}}, "agreement_between_methods": {"the_level_lies": {"in the gap's lower half": "HSE06, DD-r²SCAN, HISS and r²SCAN"}, "the_lower_barrier_on_the_curves_is": {"the hole's": "HSE06, DD-r²SCAN, HISS and r²SCAN"}, "the_electron's_capture_is": {"inverted": "HSE06, DD-r²SCAN, HISS and r²SCAN"}, "the_hole's_capture_is": {"not inverted": "HSE06, HISS and r²SCAN", "inverted": "DD-r²SCAN"}, "range_of_λ_among_the_hybrids_as_percent_of_its_mean": 23}, "atoms_in_HSE06": {"orbital_that_takes_the_carrier": "By Löwdin's projections at x = 0.5 and one k-point, which can make like atoms differ, it has 75% on O8 (mostly p) and 8% on O11 (mostly p), and 3% on the half of the atoms that is furthest from the defect.", "bonds_and_near_distances_that_change_most_Å_from_+2_to_+1": ["In2–O8 2.330 → 2.133", "In3–O8 2.200 → 2.053", "In1–O8 2.222 → 2.096", "In1–O13 2.196 → 2.309", "O11–In4 2.303 → 2.192", "In2–O12 2.172 → 2.262", "O7–O9 4.409 → 4.498", "O8–O9 2.999 → 3.080", "O6–O7 3.410 → 3.480"], "shortest_distances_between_a_vacancy's_neighbours_Å": ["O–O 1.30 → 1.30 (2.96 in the perfect crystal)", "O–O 3.00 → 3.08 (2.81 in the perfect crystal)", "O–O 3.03 → 3.05 (2.83 in the perfect crystal)", "O–O 3.12 → 3.12 (2.81 in the perfect crystal)", "O–O 3.20 → 3.22 (2.81 in the perfect crystal)", "O–O 3.21 → 3.23 (2.83 in the perfect crystal)"], "columns": "atom | place at x = 0, in Å from the defect's middle | move to x = 1, in Å | moments at x = 0 and 1, in μB | Bader charges likewise", "nearest_atoms": ["Si1 | 0.15 -1.24 1.23 | 0.00 -0.01 0.00 | 0.00 0.00 | 3.27 3.27", "O1 | -0.97 -0.52 0.27 | 0.00 -0.01 0.00 | 0.01 0.01 | -1.53 -1.53", "O2 | 1.30 -0.32 2.04 | 0.00 0.00 0.00 | 0.00 0.00 | -1.53 -1.53", "O3 | -0.67 -2.35 2.18 | 0.00 -0.01 0.00 | 0.00 0.00 | -1.53 -1.53", "O4 | 1.16 -2.23 0.29 | 0.00 -0.01 0.00 | 0.00 0.00 | -1.50 -1.50", "O5 | 1.58 0.87 -0.87 | 0.01 -0.02 0.02 | 0.50 0.48 | -0.36 -0.37", "O6 | 1.59 1.75 -1.83 | 0.02 -0.02 0.02 | 0.43 0.45 | -0.42 -0.41", "O7 | -1.02 -0.16 -2.91 | -0.02 -0.06 -0.02 | -0.02 0.00 | -1.26 -1.27", "O8 | -1.37 2.83 -2.52 | -0.01 -0.04 -0.05 | -0.85 0.01 | -0.75 -1.28", "O9 | -1.03 2.69 0.46 | -0.01 0.01 0.04 | -0.01 0.00 | -1.26 -1.27", "O10 | -1.17 0.35 2.92 | 0.00 0.00 0.00 | 0.00 0.00 | -1.30 -1.30", "In1 | -2.35 3.77 -0.76 | 0.07 -0.07 -0.14 | 0.00 0.00 | 1.98 1.98", "In2 | -2.35 1.16 -3.81 | 0.04 0.09 0.10 | -0.01 0.00 | 1.98 1.98", "In3 | 0.18 3.52 -3.92 | -0.10 -0.03 0.10 | -0.01 0.00 | 1.95 1.94", "O11 | -3.24 4.81 -2.42 | -0.07 0.09 0.01 | -0.07 0.00 | -1.29 -1.30", "O12 | -3.38 -0.20 -5.16 | 0.03 0.03 0.02 | 0.00 0.00 | -1.31 -1.31", "O13 | -3.80 4.99 0.35 | 0.03 -0.02 -0.02 | 0.00 0.00 | -1.31 -1.31", "In4 | -4.53 6.29 -1.22 | 0.00 -0.01 0.00 | 0.00 0.00 | 1.97 1.97"]}, "curves_in_HSE06": {"columns": "x | Q in u½Å | the cell's energy in eV above its own minimum, of Si_In–v_In(+2) | of Si_In–v_In(+1). Brackets mark a point that the curve leaves out, as one charge's electrons are changing their state there or before it, and a dash one that wasn't obtained.", "points": ["-1.91 | -6.05 | 2.594 | (4.709)", "-1.38 | -4.39 | 1.392 | (3.517)", "-0.89 | -2.84 | 0.593 | (2.702)", "-0.43 | -1.36 | 0.138 | 1.773", "0.00 | 0.00 | 0.000 | 0.921", "0.25 | 0.79 | 0.048 | 0.535", "0.50 | 1.59 | 0.189 | 0.246", "0.75 | 2.38 | 0.411 | 0.063", "1.00 | 3.17 | (0.661) | 0.000", "1.37 | 4.36 | (0.919) | 0.155", "1.73 | 5.49 | – | 0.620", "2.08 | 6.58 | – | 1.422", "2.42 | 7.68 | – | 2.627"]}, "host_crystal": {"primitive_cell_Å": ["5.0785 5.0785 5.0785", "5.0785 -5.0785 -5.0785", "-5.0785 5.0785 -5.0785"], "supercell_matrix": [[-1, 1, 0], [-1, -1, -2], [-1, -2, -1]], "nearest_image_Å": 14.4, "means_over_directions_in_r²SCAN": {"optical_permittivity": 4.31, "static_permittivity": 10.5, "mean_longitudinal_optical_phonon_meV": 70}, "masses_of_one_band_and_valley_in_HSE06": {"electron": {"density_of_states": 0.22, "harmonic_mean": 0.22}, "hole": {"density_of_states": 5.0, "harmonic_mean": 4.4}}}, "notes_on_the_results": {"notes_with_values_in_HSE06_unless_they_name_another_method": ["The search for starts, in HSE06 or r²SCAN, met a state a little under its own lowest Si_In–v_In(+2), at this charge or another, in which the host had rearranged further or another defect had formed. That state wasn't taken as a start.", "In the search for starts Si_In–v_In(+2) had another spin within 0.1 eV, so its spin is undecided.", "In r²SCAN the search's lowest Si_In–v_In(+2) had a net spin of 2 μB, but that method's values here are at HSE06's spin.", "Si_In–v_In(+2) has opposed moments, and may be a broken-symmetry stand-in for its true spin state.", "In HSE06, DD-r²SCAN and r²SCAN Si_In–v_In(+1) changes its electronic state on the way to the conduction band, probably as its remaining hole hops to the carrier's atom. Its curve is extended from before that change.", "In HSE06 the carrier changes its orbital on the defect between the minima. The curves keep to one orbital, so barriers beyond that change are less sure."]}, "run_times": ["HSE06 relaxation and search for lower electronic states in our DFT code, 3 runs (159 atoms): 29 to 55 s each on one H100.", "HSE06 in our DFT code: both charges' relaxations, the points of both curves, and the searches for lower electronic states (159 atoms): 284 s on one H100.", "HSE06 relaxation of the perfect supercell, and band edges in the primitive cell, in our DFT code (160 atoms): 18 s on one H200.", "HSE06 electron–phonon couplings with the band edges in our DFT code (159 atoms): 293 s on one H100.", "DD-r²SCAN in our DFT code: both charges' relaxations, the points of both curves, and the searches for lower electronic states (159 atoms): 351 s on one H100.", "DD-r²SCAN relaxation of the perfect supercell, and band edges in the primitive cell, in our DFT code (160 atoms): 17 s on one H100.", "HISS in our DFT code: both charges' relaxations, the points of both curves, and the searches for lower electronic states (159 atoms): 359 s on one H100.", "HISS relaxation of the perfect supercell, and band edges in the primitive cell, in our DFT code (160 atoms): 38 s on one H200.", "r²SCAN in our DFT code: both charges' relaxations, the points of both curves, and the searches for lower electronic states (159 atoms): 1,468 s on 32 vCPUs (AMD EPYC 9755).", "r²SCAN relaxation of the perfect supercell, and band edges in the primitive cell, in our DFT code (160 atoms): 28 s on 32 vCPUs (AMD EPYC)."]}